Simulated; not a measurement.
{"formula": "CaGa2", "space_group": "P6_3/mmc", "property": "surface energy and work function", "of": {"face": "(1 0 -1 0)", "terminations": ["Ga, with Ga at 1.28 Å beneath it as cut", "Ca, with Ga at 1.28 Å beneath it as cut"]}, "method": {"name": "r²SCAN on a slab", "program": "dft", "known_error": "In our r²SCAN tests, work functions were 0.2 eV too low on average and up to 0.7 (37 faces of 16 crystals), and five elements' mean surface energies within 21% of measurement; compounds' are untested."}, "notes": ["The surface stress is rough: in our test on one face of a metal, it went from 0.8 to 1.9 N/m with the mesh and the thickness.", "The cut breaks 36.7 Ca–Ga (2.98 to 3.35 Å) and 6.1 Ga–Ga (2.64 Å) bonds per nm², for the two new faces together.", "The slab's two sides differ, so its energy and stress are their means, and any pair of numbers is in the order of the terminations.", "The slab is bare and stoichiometric. A learned potential (PET-OMat) chose its cut and starting positions, from which r²SCAN relaxed it, with its middle held. A reconstruction may have been missed, and no other thickness was tried."], "structure": {"cell": {"a": 4.443, "c": 7.363}, "sites": [["Ca", "2b", 0, 0, 0.25], ["Ga", "4f", "1/3", "2/3", 0.0433]], "relaxed_in": "r²SCAN", "starting_structure": "a calculated one from the Materials Project", "slab": {"atoms": 24, "thickness_A": 15.4, "surface_cell": {"a": 4.44, "b": 7.36, "gamma": 90.0}}}, "values": {"mean_surface_energy_J_per_m2": 1.25, "work_function_eV": [4.25, 2.26], "mean_tensile_surface_stress_averaged_over_directions_N_per_m": 0.4, "outer_atoms_move_out_from_slab_middle_A": [{"Ga": -0.2}, {"Ca": -0.1}]}, "ground_state": {"method": "r²SCAN", "program": "dft", "energy_above_hull_meV_per_atom": 0, "magnetic_order": "none"}, "notes_on_the_results": {"notes": ["Another cut of this face gives 1.25 J/m²."]}, "run_times": {"this_property": ["The learned potential PET-OMat, first guess at the structure, which DFT may not use (6 atoms): 6 s on 4 vCPUs (AMD EPYC).", "The learned potential PET-OMat, screening and relaxations of candidate slabs, 3 runs (at most 112 atoms): from 42 s (1 face) to 6.2 min (12 faces) on 16 vCPUs (AMD EPYC), summing to 7.7 min.", "r²SCAN relaxation in a fixed cell (12 atoms, 81 k-points, cell with vacuum, 5 steps): 32 s on 4 vCPUs (Intel Xeon 6975P-C).", "r²SCAN relaxation in a fixed cell, 2 runs (24 atoms, 45 k-points, cell with vacuum, 4 steps): 30 to 40 s each on 16 vCPUs (Intel Xeon).", "r²SCAN relaxation in a fixed cell (30 atoms, 36 k-points, cell with vacuum, 5 steps): 5 s on one H100 GPU.", "r²SCAN single point, 5 runs: from 13 s (6 atoms, 1,521 k-points) to 2.7 min (30 atoms, 78 k-points, cell with vacuum) on 4 vCPUs, summing to 6.4 min.", "r²SCAN single point, 2 runs (24 atoms, 104 k-points, cell with vacuum): 20 to 73 s each on 16 vCPUs.", "Together these used 3.2 vCPU-hours and 5 s of an H100.", "These runs were for 4 cuts of its faces together."]}}